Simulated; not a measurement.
{"material": "P4/mmm NbIr(101) on R-3m PdCoO₂(0001)", "family": "joints between two conductors", "design": {"substrate": "PdCoO2", "film": "NbIr", "fit": 1}, "method": "One abrupt interface between two stoichiometric slabs in vacuum, at 0 K, with the film strained to the substrate. Indices are on the axes of each space group's standard setting. Each crystal was relaxed beforehand in r²SCAN+rVV10 in VASP. The learned potential PET-MAD ranked its faces and endings, and with D3 chose the arrangement, and but for magnetic metals and some other magnets set the film's thinning and inner displacements and each slab's far face, which DFT holds as they are. r²SCAN+rVV10 in our DFT code (PAW, 480 eV, dipole correction) relaxed up to 6 Å on each side of the interface, and the same atoms of each slab alone, for up to three pairs of endings. The values are those of the pair with the highest work of separation less the cost of its two cuts, which is the potential's less what the bare slabs gain in DFT.", "check_against_measurements": {"summary": "The works were compared with published values for 30 pairs. The 6 pairs of solid elements, whose values rest on estimated surface energies, were 0.27 J/m² off (root mean square), but the 24 of a metal on a carbide, nitride or boride, mostly measured as liquid drops and then raised by 28% (the median by which the solid metals' calculated surface energies exceed their liquids' measured surface tensions), were 1.3 J/m² too high on average, and their differences hardly beat predicting none (1.15 against 1.26 J/m²). The work functions of 41 faces, nearly all of elements, were 0.31 eV off, and 0.11 eV too low on average. Works between other compounds, and the distance, are unchecked. About a fifth of the library was added after this comparison: most of its magnets, ordered alloys and semimetals, every crystal of over 24 atoms, and those with Pr, Nd or a noble gas.", "properties": {"work of separation": {"bar": "missed, with an error in a change of 1.18 J/m², against a bar of 0.45 and 1.44 for predicting no change", "least_change_taken_as_resolved": "1.45 J/m²"}, "contact potential": {"bar": "missed, with an error in a change of 0.41 eV, against a bar of 0.30 and 0.82 for predicting no change", "least_change_taken_as_resolved": "0.45 eV"}}}, "warnings": ["Nothing tests how far the two crystals would react in time, or whether this interface could be grown. Other faces, endings or oxygen contents can give very different values."], "substrate": {"formula": "PdCoO2", "space_group": "R-3m", "lattice_lengths_A": [2.817, 2.817, 17.74], "face": "(0001)", "cells_in_the_ending": 1, "outer_planes_before_relaxing": "Pd, O at 2.0 Å, Co at 3.0 Å", "on_the_relaxed_bare_face": "each element's outermost atom lies at a depth of 0.0 Å for Pd, 2.0 Å for O and 3.0 Å for Co", "bare_work_function_eV": 4.51}, "film": {"formula": "NbIr", "space_group": "P4/mmm", "lattice_lengths_A": [2.853, 2.853, 3.857], "face": "(101)", "cells_in_the_ending": 1, "outer_planes_before_relaxing": "NbIr, NbIr at 2.3 Å", "on_the_relaxed_bare_face": "each element's outermost atom lies at a depth of 0.0 Å for Nb and 0.2 Å for Ir", "note": "The lattice lengths are the unstrained crystal's, and the bare levels the strained film's.", "bare_work_function_eV": 4.45}, "fit": "1 cell of NbIr(101) on 2 of PdCoO₂(0001), with [010] along [1-210], in 13.7 Å² and 28 atoms; the film is strained by +1.7% and −1.3% in the plane and −0.2% along its normal", "values": {"work_of_separation_J_per_m2": 5.62, "shortest_distance_across_A": 2.69, "contact_potential_eV": -0.06}, "standard_errors": {}, "definitions": {"work_of_separation_J_per_m2": "The energy to part the interface into two relaxed slabs, with the film still strained.", "shortest_distance_across_A": "The shortest distance between an atom of the substrate and one of the film.", "contact_potential_eV": "The film's work function less the substrate's, on the bare faces that join."}, "search": ["the learned potential PET-MAD, with D3's dispersion, relaxed 32 placings of 2 pairs of endings, and has a work of separation of 5.87 J/m² for this one", "PdCoO₂ ends, before relaxing and in one cell of its face, in Pd, O at 2.0 Å, Co at 3.0 Å", "NbIr ends, before relaxing and in one cell of its face, in NbIr, NbIr at 2.3 Å", "NbIr's (101) is (111) on the fcc-like axes that are often used for it"], "other_endings": ["in the same DFT with PdCoO₂ ending in O, Co at 1.0 Å, O at 1.9 Å, which ranks 1.13 J/m² behind: contact potential −3.46 eV and work of separation 4.47 J/m², with a bare work function of 7.91 eV for PdCoO₂ and Nb–O nearest across (its joined cell's furthest atom, of Ir, moved 0.08 Å)"], "bonding": "shortest distance across 2.69 Å (Nb–Pd, the film's atom first); contacts within 1.17 times their covalent radii and 0.7 Å of both atoms' shortest: Nb–Pd 21.8 per nm² at 2.69–2.73 Å, Ir–Pd 21.8 per nm² at 2.69–2.73 Å", "structure": {"cell_A": [[2.817, 0.0, 0.0], [0.0, 4.879, 0.0], [0.0, 0.0, 38.4]], "symbols": "O Co O Pd O Co O Pd O Co O Pd O Co O Pd Nb Ir Nb Ir Nb Ir Nb Ir Nb Ir Nb Ir", "substrate_atoms": 16, "positions_from_the_learned_potential_A": [[1.41, 0.82, 7.46], [0.0, 1.63, 8.33], [1.41, 2.45, 9.31], [1.41, 2.44, 11.28], [1.41, 2.44, 13.27], [1.41, 0.81, 14.23], [2.82, 1.63, 15.18], [2.81, 1.6, 17.28], [0.0, 3.26, 7.46], [1.41, 4.07, 8.33], [0.0, 0.01, 9.31], [0.0, 0.0, 11.28], [0.0, 0.0, 13.27], [2.82, 3.25, 14.22], [1.41, 4.06, 15.16], [1.41, 4.08, 17.26], [2.81, 3.34, 30.94], [1.41, 0.89, 30.81], [0.0, 1.07, 28.56], [1.41, 3.56, 28.7], [2.81, 2.83, 26.31], [1.41, 0.39, 26.31], [2.81, 4.55, 24.02], [1.41, 2.11, 24.02], [2.81, 1.44, 21.73], [1.41, 3.86, 21.7], [0.0, 3.24, 19.4], [1.41, 0.79, 19.47]], "relaxed_positions_A": [[1.41, 0.82, 7.46], [0.0, 1.63, 8.33], [1.41, 2.45, 9.31], [1.41, 2.44, 11.28], [1.41, 2.44, 13.27], [1.41, 0.81, 14.23], [2.82, 1.63, 15.2], [2.82, 1.62, 17.32], [0.0, 3.26, 7.46], [1.41, 4.07, 8.33], [0.0, 0.01, 9.31], [0.0, 0.0, 11.28], [0.0, -0.0, 13.27], [2.82, 3.25, 14.23], [1.41, 4.06, 15.19], [1.41, 4.09, 17.31], [2.82, 3.45, 30.97], [1.41, 1.0, 30.84], [0.0, 1.18, 28.59], [1.41, 3.66, 28.73], [2.82, 2.93, 26.34], [1.41, 0.49, 26.34], [2.82, 4.66, 24.05], [1.41, 2.22, 24.05], [2.82, 1.44, 21.77], [1.41, 3.89, 21.75], [0.0, 3.22, 19.48], [1.41, 0.78, 19.5]], "largest_force_eV_per_A": 0.019}, "run_times": ["structure search with the learned potential PET-MAD and D3 (28 atoms): 75 s on 16 vCPUs (Intel Xeon).", "r²SCAN+rVV10 relaxation of a slab in our DFT code, 5 runs (12 to 28 atoms): 27 to 95 s each on 16 vCPUs (AMD EPYC, Intel Xeon).", "r²SCAN+rVV10 single point of a slab in our DFT code, 5 runs (12 to 28 atoms): 20 to 103 s each on 16 vCPUs (AMD EPYC, Intel Xeon)."]}